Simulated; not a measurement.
{"formula": "Sr3Ga3TaSi2O14", "space_group": "P321", "property": "Raman spectrum", "method": {"name": "harmonic modes at Γ, from force constants, Born charges and Raman tensors by perturbation theory in r²SCAN, with Placzek's formula for a powder's areas at 532 nm and 300 K, off resonance", "program": "The DFT code, with our own scripts for the modes, their symmetries and their areas", "known_error": "In our tests on 40 insulators, half of 110 measured Raman lines were met within 1.4%, and nine in ten within 7%; the line of largest area was the one that is measured strongest in 8 of 10 crystals (whose spectra we took from memory), and no efficiency was set against a measured one."}, "notes": ["Strongest means of largest area. Widths aren't calculated, and a narrow line may stand taller.", "Only a few kinds of bond are examined in naming a mode's motion, so it may also stretch others.", "The values leave out spin–orbit coupling.", "The remaining notes are on the crystal's structure and ground state.", "In a wide-gap oxide of Ti, V, Nb, Ta, Mo or W, the gap in r²SCAN is typically 0 to 15% below the measured edge of absorption, by our tests."], "caution": "Some of these results are doubtful; see the notes after them.", "structure": {"cell": {"a": 8.306, "c": 5.079}, "sites": [["Sr", "3e", 0.4282, 0, 0], ["Ga", "3f", 0.7457, 0, 0.5], ["Ta", "1a", 0, 0, 0], ["Si", "2d", "1/3", "2/3", 0.5357], ["O", "2d", "1/3", "2/3", 0.2214], ["O", "6g", 0.0949, 0.2218, 0.2311], ["O", "6g", 0.167, 0.6927, 0.6692]], "relaxed_in": "r²SCAN", "starting_structure": "a measured one from the Crystallography Open Database"}, "values": {"lines_allowed_by_symmetry": 32, "strongest_line_cm-1": 601, "strongest_line_percent_of_area": 22, "strongest_line_efficiency_1e-9_per_cm_per_sr": 38, "total_efficiency_1e-9_per_cm_per_sr": 170, "lines": [{"frequency_cm-1": 96, "symmetry": "E", "area_percent_of_strongest": 2, "kinetic_energy_and_motion": "Sr 78%"}, {"frequency_cm-1": 112, "symmetry": "E", "area_percent_of_strongest": 3, "kinetic_energy_and_motion": "Ga 44%, Sr 23%, O 22%"}, {"frequency_cm-1": 121, "symmetry": "E", "area_percent_of_strongest": 15, "kinetic_energy_and_motion": "Sr 70%, O 15%"}, {"frequency_cm-1": 125, "symmetry": "A1", "area_percent_of_strongest": 7, "kinetic_energy_and_motion": "Sr 79%"}, {"frequency_cm-1": 146, "symmetry": "E", "area_percent_of_strongest": "<1", "kinetic_energy_and_motion": "Ga 33%, O 29%, Sr 26%"}, {"frequency_cm-1": 158, "symmetry": "E", "area_percent_of_strongest": 12, "kinetic_energy_and_motion": "Sr 33%, O 32%, Ta 23%"}, {"frequency_cm-1": 183, "symmetry": "E", "area_percent_of_strongest": 2, "kinetic_energy_and_motion": "O 56%, Ga 24%"}, {"frequency_cm-1": 194, "symmetry": "E", "area_percent_of_strongest": 22, "kinetic_energy_and_motion": "O 57%, Sr 21%"}, {"frequency_cm-1": 195, "symmetry": "A1", "area_percent_of_strongest": 3, "kinetic_energy_and_motion": "O 48%, Ga 39%"}, {"frequency_cm-1": 205, "symmetry": "A1", "area_percent_of_strongest": 9, "kinetic_energy_and_motion": "O 62%, Si 21%; shifts SiO₄ groups"}, {"frequency_cm-1": 227, "symmetry": "E", "area_percent_of_strongest": 2, "kinetic_energy_and_motion": "O 48%, Ga 46%"}, {"frequency_cm-1": 244, "symmetry": "A1", "area_percent_of_strongest": 32, "kinetic_energy_and_motion": "O 83%"}, {"frequency_cm-1": 254, "symmetry": "E", "area_percent_of_strongest": 8, "kinetic_energy_and_motion": "O 65%, Ga 29%"}, {"frequency_cm-1": 292, "symmetry": "E", "area_percent_of_strongest": 3, "kinetic_energy_and_motion": "O 88%"}, {"frequency_cm-1": 302, "symmetry": "E", "area_percent_of_strongest": 34, "kinetic_energy_and_motion": "O 78%"}, {"frequency_cm-1": 326, "symmetry": "E", "area_percent_of_strongest": 7, "kinetic_energy_and_motion": "O 85%"}, {"frequency_cm-1": 346, "symmetry": "A1", "area_percent_of_strongest": 15, "kinetic_energy_and_motion": "O 67%, Ga 30%"}, {"frequency_cm-1": 435, "symmetry": "E", "area_percent_of_strongest": 6, "kinetic_energy_and_motion": "O 88%; bends SiO₄ groups"}, {"frequency_cm-1": 450, "symmetry": "E", "area_percent_of_strongest": 13, "kinetic_energy_and_motion": "O 93%"}, {"frequency_cm-1": 475, "symmetry": "E", "area_percent_of_strongest": 6, "kinetic_energy_and_motion": "O 88%"}, {"frequency_cm-1": 515, "symmetry": "E", "area_percent_of_strongest": 1, "kinetic_energy_and_motion": "O 79%"}, {"frequency_cm-1": 546, "symmetry": "E", "area_percent_of_strongest": 2, "kinetic_energy_and_motion": "O 61%, Si 28%; bends SiO₄ groups"}, {"frequency_cm-1": 554, "symmetry": "A1", "area_percent_of_strongest": 88, "kinetic_energy_and_motion": "O 99%"}, {"frequency_cm-1": 587, "symmetry": "E", "area_percent_of_strongest": 3, "kinetic_energy_and_motion": "O 71%, Si 17%"}, {"frequency_cm-1": 601, "symmetry": "A1", "area_percent_of_strongest": 100, "kinetic_energy_and_motion": "O 80%, Si 18%; bends SiO₄ groups"}, {"frequency_cm-1": 662, "symmetry": "E", "area_percent_of_strongest": 2, "kinetic_energy_and_motion": "O 94%; stretches Ga–O"}, {"frequency_cm-1": 698, "symmetry": "E", "area_percent_of_strongest": 25, "kinetic_energy_and_motion": "O 91%; stretches Ga–O"}, {"frequency_cm-1": 810, "symmetry": "A1", "area_percent_of_strongest": 4, "kinetic_energy_and_motion": "O 98%; stretches Ga–O"}, {"frequency_cm-1": 873, "symmetry": "E", "area_percent_of_strongest": "<1", "kinetic_energy_and_motion": "O 64%, Si 36%; stretches Si–O antisymmetrically"}, {"frequency_cm-1": 892, "symmetry": "A1", "area_percent_of_strongest": 10, "kinetic_energy_and_motion": "O 98%; stretches Si–O symmetrically"}, {"frequency_cm-1": 930, "symmetry": "E", "area_percent_of_strongest": "<1", "kinetic_energy_and_motion": "O 67%, Si 33%; stretches Si–O antisymmetrically"}, {"frequency_cm-1": 999, "symmetry": "A1", "area_percent_of_strongest": 13, "kinetic_energy_and_motion": "O 57%, Si 43%; stretches Si–O antisymmetrically"}], "optical_modes_by_where_symmetry_allows_them": {"Raman": "10A1", "infrared": "12A2", "Raman and infrared": "22E"}, "mean_electronic_permittivity": 3.23}, "ground_state": {"method": "r²SCAN", "program": "dft", "energy_above_hull_meV_per_atom": 0, "magnetic_order": "none"}, "notes_on_the_results": {"notes": ["The line at 554 cm⁻¹ is 88% as strong as the strongest, so a small error could make them change places.", "In the vibration at 601 cm⁻¹, with the largest move of an atom taken as 0.1 Å, the first-order changes of length include +0.01 to +0.05 Å for Si–O (1.60 to 1.65 Å long, and changing most at 1.65), 0.00 to +0.08 Å for Ga–O (1.83 to 1.86 Å long, and changing most at 1.86) and −0.07 to −0.01 Å for Sr–O (2.51 to 2.92 Å long, and changing most at 2.55).", "For the three strongest lines, the sites with at least 15% of the kinetic energy are: O3 (64%) and Si (18%) in the A1 line at 601 cm⁻¹; O2 (98%) in the A1 line at 554 cm⁻¹; O2 (46%) and O3 (29%) in the E line at 302 cm⁻¹. An element's sites are numbered in the structure's order.", "Polar modes are given at their transverse frequencies, with only the Raman area that is scattered within about 15 cm⁻¹ of those. Their longitudinal and oblique waves scatter at other frequencies, up to 1034 cm⁻¹, and are left out of the lines, the total and the shares.", "A separate calculation of its harmonic spectrum, by frozen waves, found no imaginary mode at its own wavevectors."]}, "run_times": {"this_property": ["r²SCAN DFPT Γ-point phonons, permittivity and Born charges with their ground state (23 atoms, 36 k-points, further k-points of its own for the field's response): 43 s on 16 vCPUs (AMD EPYC).", "r²SCAN DFPT Raman tensors and χ⁽²⁾ with their ground state (23 atoms, 12 k-points, 36-point k-mesh for the density and further k-points of its own for the field's response): 2.0 min on 16 vCPUs (AMD EPYC).", "Together these used 43 vCPU-minutes."]}}